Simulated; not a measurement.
{"formula": "Sc6RuPd", "space_group": "I4/mmm", "property": "plasma frequency and Fermi velocity", "method": {"name": "r²SCAN", "program": "The DFT code and BoltzTraP2 26.3.1", "known_error": "In our tests on 28 metals, its plasma frequencies missed the measured ones by 13% in the median and were mostly too high, most of all in the magnets Fe and FeSn, at 1.7 and 2.6 times the measured."}, "notes": ["BoltzTraP2 interpolated the bands from 739 irreducible k-points. The sums over the Fermi surface are at 300 K, without spin–orbit coupling. The plasma frequency is Drude's, unscreened. All electrons are taken to have one mean free path λ, which isn't calculated. Correlations that make electrons heavier are left out.", "These are the figures of the magnetic order that is given, and can change much with that order.", "The remaining notes are on the crystal's structure and ground state.", "r²SCAN can give a metal moments that are too large, or that the real one lacks, and can choose the wrong order."], "values": {"plasma_frequency_eV": 2.88, "rms_fermi_velocity_1e5_m_per_s": 3.14, "resistivity_times_mean_free_path_1e-16_ohm_m2": 21.4, "lowest_plasma_frequency_eV": 1.88, "highest_plasma_frequency_eV": 3.26, "resistivity_times_mean_free_path_along_best_axis_1e-16_ohm_m2": 17.8, "resistivity_times_mean_free_path_along_worst_axis_1e-16_ohm_m2": 36.5, "spin_polarisation_of_current_percent": 3}, "structure": {"cell": {"a": 4.663, "c": 15.563}, "sites": [["Sc", "4e", 0, 0, 0.2465], ["Sc", "8g", 0, 0.5, 0.0999], ["Ru", "2a", 0, 0, 0], ["Pd", "2b", 0, 0, 0.5]], "relaxed_in": "r²SCAN", "starting_structure": "a calculated one from the Alexandria database"}, "ground_state": {"method": "r²SCAN", "program": "dft", "energy_above_hull_meV_per_atom": 74, "magnetic_order": "ferromagnetic"}, "notes_on_the_results": {"notes": ["The plasma frequency is 3.26 eV in the ab plane and 1.88 along c, with a root mean square of 2.88.", "The resistivity times λ is 17.8 × 10⁻¹⁶ Ω m² in the ab plane and 36.5 along c, with a harmonic mean of 21.4.", "The mean plasma frequency is 2.06 eV for the majority spin and 2.01 eV for the minority spin, which add in squares. In these sums the two spins have 0.53 and 0.14 states per eV and atom, with root-mean-square velocities of 2.53 and 4.75 × 10⁵ m/s. With one relaxation time, the current's spin polarisation is 3%, in favour of the majority spin."]}, "run_times": {"this_property": ["r²SCAN single point with band energies, 7 runs (8 atoms, 512 k-points, spin-polarised): from 18 s (bands at 48 k-points) to 35 s (bands at 320 k-points) on 16 vCPUs (Intel Xeon), summing to 3.1 min.", "BoltzTraP2, band interpolation and Boltzmann transport, 4 runs (8 atoms): from 3 s (14 bands, 48 irreducible k-points) to 7 s (15 bands, 739 irreducible k-points) on 4 vCPUs (AMD EPYC), summing to 17 s.", "Together these used 50 vCPU-minutes."]}}